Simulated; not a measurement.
{"formula": "BaOs2F12", "space_group": "P-1", "property": "magnetic ground state among collinear orders", "method": {"name": "r²SCAN+rVV10", "program": "dft", "known_error": "On insulators without a U in our tests, it told rightly whether a magnet has a net moment or is an antiferromagnet in 124 of 135, missed measured ordered moments by 0.4 μB on average, and gave an order to 9 of 22 that really have none. Its competing phases and elements may have used any of our builds. Put on one zero, their energies agreed within 0.13 meV per atom in nine of ten, but about one magnetic run in fifty ended in another state."}, "notes": ["The moments are spins alone, and a site's is that within a sphere whose radius is about 0.4 of its atom's shortest bond. That holds only a third to three quarters of a 4d or 5d ion's spin.", "A label such as F2 counts that element's sites, in the structure's order.", "The values with spin–orbit coupling rest on a further run, with no atom moved and the spins started along c. All the others leave it out.", "Without a U, the gap in r²SCAN+rVV10 of a compound with moments on an open d shell can be several times too narrow.", "With spin–orbit coupling a gap in r²SCAN+rVV10 is usually too narrow, so it needn't be nearer the real one than the gap without.", "The magnetic orders were compared without spin–orbit coupling, which is strong on Os, and can change which is lowest."], "caution": "Some of these results are doubtful; see the notes after them.", "structure": {"cell": {"a": 4.885, "b": 4.893, "c": 8.871, "alpha": 101.99, "beta": 92.09, "gamma": 97.3}, "sites": [["Ba", "1a", 0, 0, 0], ["Os", "2i", 0.3971, 0.3132, 0.7238], ["F", "2i", 0.1118, 0.4643, 0.8498], ["F", "2i", 0.1689, 0.9633, 0.6983], ["F", "2i", 0.2419, 0.3976, 0.55], ["F", "2i", 0.3204, 0.8436, 0.3801], ["F", "2i", 0.38, 0.3298, 0.2227], ["F", "2i", 0.4617, 0.7792, 0.0878]], "relaxed_in": "r²SCAN+rVV10", "starting_structure": "a calculated one from the Open Quantum Materials Database"}, "values": {"magnetic_order": "antiferromagnetic", "kind_of_order_is_decided_in_this_method": true, "net_moment_μB_per_formula_unit": 0.0, "site_moments_μB": {"Os": [1.33, -1.33], "F2": [0.12, -0.12], "F3": [0.18, -0.18], "F4": [0.17, -0.17], "F6": [0.07, -0.07], "F1": [0.07, -0.07], "F5": [0.11, -0.11]}, "with_spin_orbit": {"sizes_of_spin_moments_μB": {"Os": 1.29, "F": {"from": 0.06, "to": 0.18}}}, "without_it_on_the_same_k_points": {"sizes_of_spin_moments_μB": {"Os": 1.33, "F": {"from": 0.07, "to": 0.18}}}, "list_of_orders": [{"order": "the ground state's order (spins opposed in none of the Os–Os pairs at 4.71 Å, all at 4.79 Å and all at 4.89 Å)", "energy_meV_per_magnetic_atom": -1.7}, {"order": "spins opposed in none of the Os–Os pairs at 4.71 Å, all at 4.79 Å and 4/5 at 4.89 Å", "energy_meV_per_magnetic_atom": -1.5}, {"order": "spins opposed in all of the Os–Os pairs at 4.71 Å, none at 4.79 Å and 3/5 at 4.89 Å", "energy_meV_per_magnetic_atom": -1.2}, {"order": "spins opposed in all of the Os–Os pairs at 4.71 Å, none at 4.79 Å and all at 4.89 Å", "energy_meV_per_magnetic_atom": -1.2}, {"order": "parallel spins", "energy_meV_per_magnetic_atom": 0}]}, "ground_state": {"method": "r²SCAN+rVV10", "program": "dft", "energy_above_hull_meV_per_atom": 0}, "notes_on_the_results": {"notes": ["By their coarse meshes of k-points, the list's energies can be several meV off.", "The crystal's relaxation began in space group P1 with 15 atoms in the primitive cell, and ended within 0.03 Å of the higher symmetry of space group P-1.", "Spins are parallel out to 4.71 Å, and opposed in all of the Os–Os pairs at 4.79 Å and in all at 4.89 Å. The spins form alternating (1 −1 2) layers, 3.0 Å apart.", "This is the lowest state found from 22 collinear starts. The list's distances and energies, per Os, are from rougher runs with fewer k-points, on the structure relaxed from parallel spins. With the two compared states relaxed and with the full k-points, this state lies 1.7 meV per Os below parallel spins. The list leaves out further states, from −1.2 up."]}}